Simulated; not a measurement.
{"formula": "TmAuGe", "space_group": "P6_3mc", "property": "orbital make-up of the electronic states", "method": {"name": "r²SCAN, with Löwdin's projections of the states", "program": "our DFT code", "known_error": "In our tests on 61 crystals, our DFT code and VASP agreed within 0.05 eV on a centre and 1 point on a share nine times in ten, but another choice of orbitals often changes a share by 10 to 60% of itself, and typically moves a centre by 0.1 eV, or by 0.3 for an early metal's d and 0.7 for a metal's p."}, "notes": ["Our DFT code projects the states on free atoms' orbitals, made orthogonal by Löwdin's method, and our own script averages over energy, so counts and shares are approximate.", "A shell's centre is the mean energy of the middle 80% of its filled states, over all its element's atoms, and its marks are the means around their 10% and 90% points. Its count includes its share of the bonds, so a formally empty shell has one too.", "Energies are from the Fermi level, and states are counted down to −12 eV, or −17 for Tm 5d, Ge 4s and Ge 4p. A shell may have gaps between its marks, so its centre is a mean and needn't be a level. Weight in a distant band can pull a mark far out, and the centre too.", "Densities of states are of both spins, and are converged to about 5%, except beside narrow peaks and in dips. Those at the Fermi level are averaged over about 0.1 eV, so beside a steep edge they take in its tail.", "The rest of the states lies in shells that aren't named, such as most elements' outer s, or in no orbital, as between the atoms. Most metals' empty p shells aren't projected on, so their neighbours' counts and shares take in part of that weight.", "The d shell of Tm is wide enough to take in part of the neighbours' states, so its weight in the filled states and at the Fermi level can be too high.", "These states are calculated without spin–orbit coupling, which would split Au 5d.", "The remaining notes are on the crystal's structure and ground state.", "Tm is calculated as trivalent, with its 4f electrons held in the core, so their moment and levels are left out. Its PAW file is pslibrary's, regenerated with an added f projector that was set by agreement with VASP.", "The ground state's values with spin–orbit coupling are our DFT code's without it, plus the changes that VASP finds in r²SCAN, since our DFT code can't add it with our PAW files that hold 4f electrons in the core."], "caution": "Some of these results are doubtful; see the notes after them.", "structure": {"cell": {"a": 4.401, "c": 7.199}, "sites": [["Tm", "2a", 0, 0, 0], ["Au", "2b", "1/3", "2/3", 0.2031], ["Ge", "2b", "1/3", "2/3", 0.7941]], "relaxed_in": "r²SCAN", "starting_structure": "a calculated one from the Materials Project"}, "values": {"filled_shells": {"Tm 5d": {"electrons_per_atom": 2.2, "centre_eV": -3.9, "lower_mark_eV": -8.8, "upper_mark_eV": -1.4}, "Au 5d": {"electrons_per_atom": 9.5, "centre_eV": -6.18, "lower_mark_eV": -7.1, "upper_mark_eV": -4.7}, "Ge 4s": {"electrons_per_atom": 1.4, "centre_eV": -9.8, "lower_mark_eV": -11.2, "upper_mark_eV": -4.3}, "Ge 4p": {"electrons_per_atom": 3.2, "centre_eV": -3.9, "lower_mark_eV": -7.1, "upper_mark_eV": -1.7}}, "states_at_the_fermi_level_per_eV_per_atom": 0.099, "mean_states_per_eV_per_atom_in_ranges_from_the_fermi_level": {"−1.5 to 0 eV": 0.13, "−0.3 to 0 eV": 0.032, "0 to 0.3 eV": 0.48, "0 to 1.5 eV": 0.56}, "shares_at_the_fermi_level_percent": {"Tm 5d": 60, "Ge 4p": 15, "Au 5d": 10, "Ge 4s": 2, "the rest": 13}, "states_at_the_fermi_level_per_eV_per_atom_of_its_element": {"Tm 5d": 0.18, "Au 5d": 0.03, "Ge 4s": 0.007, "Ge 4p": 0.044}}, "ground_state": {"method": "r²SCAN", "program": "our DFT code", "energy_above_hull_meV_per_atom": 0, "magnetic_order_without_4f_moments": "none"}, "notes_on_the_results": {"notes": ["Averaged over about 0.1 eV, the curve that gives the ranges' means has 0.185 at its own Fermi level, so the figures at the Fermi level depend much on how the states are smeared and sampled.", "Within 1.5 eV of the Fermi level the density of states, per eV and atom and averaged over about 0.1 eV, is highest (1.10) at +0.60 eV. It stays above half of that from +0.33 to +0.88 eV. Within 1.5 eV of the Fermi level it is lowest (0.027) at −0.20 eV.", "The remaining notes are on the crystal's structure and ground state.", "Learned potentials relaxed some other structures of this formula and put them higher, and DFT didn't calculate them, so one may still be lower."]}, "run_times": {"this_property": ["Our DFT code, r²SCAN single point with density of states (6 atoms, 405 k-points, 2,601-point k-mesh for the density of states): 43 s on 4 vCPUs (AMD EPYC)."]}}